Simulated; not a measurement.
{"series": "Adatoms on Ru(0001) with Ge in a quarter of its top layer", "what_changes": "the adatom", "about": "These values are gathered from the members' own records, and the series may have further members that aren't given here. A pair of members is compared in the methods that have both. The methods disagree on it if two put it in opposite orders, each by more than any stated margin, and it's otherwise too close to tell if one is within that margin. Signs are counted likewise. A percentage is null where the mean size is within the margin. Agreement between methods doesn't show that they're right.", "quantities": [{"quantity": "barrier for hopping, in the easiest direction, in eV", "methods_and_checks": ["Plane-wave PAW in the DFT code. Sites and paths were searched on a learned potential that was corrected to each member's first method, and were converged in every semilocal one, while any hybrid's values are single points. A barrier for hopping is the highest saddle on the lowest route that was found from the adatom's lowest site to a copy of it, less that site's energy. On flat faces, mostly of metals, r²SCAN+rVV10's barriers have a median error of 26% against 87 measurements, which misses our mark of 20%. No strained, capped, alloyed or partly covered metal was among them."], "members": [{"member": "Co", "note": "Its own record lists a doubt.", "PBEsol": 0.327, "r²SCAN+rVV10": 0.307, "RPBE": 0.26}, {"member": "Cu", "note": "Its own record lists a doubt.", "PBEsol": 0.249, "r²SCAN+rVV10": 0.317, "RPBE": 0.258}, {"member": "Mo", "note": "Its own record lists a doubt.", "PBEsol": 0.609, "r²SCAN+rVV10": 0.581, "RPBE": 0.567}, {"member": "Ru", "note": "Its own record lists a doubt.", "PBEsol": 0.572, "r²SCAN+rVV10": 0.456, "RPBE": 0.504}, {"member": "W", "note": "Its own record lists a doubt.", "PBEsol": 0.808, "r²SCAN+rVV10": 0.786, "RPBE": 0.754}], "agreement": {"margin": 0.02, "all methods": {"on_each_member's_sign": {"agree": 5, "disagree": 0}, "on_each_pair's_order": {"agree": 9, "disagree": 0, "too_close_to_tell": 1}}, "r²SCAN+rVV10 against PBEsol": {"on_each_member's_sign": {"agree": 5, "disagree": 0}, "on_each_pair's_order": {"agree": 9, "disagree": 0, "too_close_to_tell": 1}, "mean_difference": -0.0236, "mean_absolute_difference_as_percent_of_the_mean_size": 9.9, "mean_absolute_difference_in_changes_between_members_as_percent_of_their_mean_size": 26.9}, "RPBE against PBEsol": {"on_each_member's_sign": {"agree": 5, "disagree": 0}, "on_each_pair's_order": {"agree": 9, "disagree": 0, "too_close_to_tell": 1}, "mean_difference": -0.0444, "mean_absolute_difference_as_percent_of_the_mean_size": 9.4, "mean_absolute_difference_in_changes_between_members_as_percent_of_their_mean_size": 12.8}}}, {"quantity": "barrier for exchange with a surface atom, in eV", "methods_and_checks": ["Plane-wave PAW in the DFT code. Sites and paths were searched on a learned potential that was corrected to each member's first method, and were converged in every semilocal one, while any hybrid's values are single points. In an exchange the adatom takes a surface atom's place, and that atom becomes the adatom. On flat faces, mostly of metals, r²SCAN+rVV10's barriers have a median error of 26% against 87 measurements, which misses our mark of 20%. No strained, capped, alloyed or partly covered metal was among them."], "members": [{"member": "Co", "note": "Its own record lists a doubt.", "PBEsol": 0.657, "r²SCAN+rVV10": 1.029, "RPBE": 0.636}, {"member": "Mo", "note": "Its own record lists a doubt.", "PBEsol": 1.047, "r²SCAN+rVV10": 1.039, "RPBE": 0.908}, {"member": "Ru", "note": "Its own record lists a doubt.", "PBEsol": 0.74, "r²SCAN+rVV10": 0.826, "RPBE": 0.663}, {"member": "W", "note": "Its own record lists a doubt.", "PBEsol": 1.092, "r²SCAN+rVV10": 1.045, "RPBE": 0.936}], "agreement": {"margin": 0.02, "all methods": {"on_each_member's_sign": {"agree": 4, "disagree": 0}, "on_each_pair's_order": {"agree": 2, "disagree": 1, "too_close_to_tell": 3}}, "r²SCAN+rVV10 against PBEsol": {"on_each_member's_sign": {"agree": 4, "disagree": 0}, "on_each_pair's_order": {"agree": 2, "disagree": 1, "too_close_to_tell": 3}, "mean_difference": 0.101, "mean_absolute_difference_as_percent_of_the_mean_size": 14.5, "mean_absolute_difference_in_changes_between_members_as_percent_of_their_mean_size": 83.8}, "RPBE against PBEsol": {"on_each_member's_sign": {"agree": 4, "disagree": 0}, "on_each_pair's_order": {"agree": 6, "disagree": 0}, "mean_difference": -0.0982, "mean_absolute_difference_as_percent_of_the_mean_size": 11.1, "mean_absolute_difference_in_changes_between_members_as_percent_of_their_mean_size": 29.0}}}, {"quantity": "adsorption energy, in eV", "methods_and_checks": ["Plane-wave PAW in the DFT code. Sites and paths were searched on a learned potential that was corrected to each member's first method, and were converged in every semilocal one, while any hybrid's values are single points. An adsorption energy is from the clean slab and the free atom, and is negative where the atom binds. Against 26 measured adsorption energies of metal atoms, nearly all on metals, r²SCAN+rVV10's median error is 26% (0.53 eV; always guessing the measured median gives 15%), and it binds too strongly in 21. That misses our mark of 10%."], "members": [{"member": "Co", "note": "Its own record lists a doubt.", "PBEsol": -4.411, "r²SCAN+rVV10": -3.6, "RPBE": -3.163}, {"member": "Cu", "note": "Its own record lists a doubt.", "PBEsol": -3.322, "r²SCAN+rVV10": -3.3, "RPBE": -2.529}, {"member": "Mo", "note": "Its own record lists a doubt.", "PBEsol": -5.553, "r²SCAN+rVV10": -4.248, "RPBE": -4.263}, {"member": "Ru", "note": "Its own record lists a doubt.", "PBEsol": -5.88, "r²SCAN+rVV10": -4.728, "RPBE": -4.425}, {"member": "W", "note": "Its own record lists a doubt.", "PBEsol": -7.084, "r²SCAN+rVV10": -6.009, "RPBE": -5.759}], "agreement": {"margin": 0.02, "all methods": {"on_each_member's_sign": {"agree": 5, "disagree": 0}, "on_each_pair's_order": {"agree": 10, "disagree": 0}}, "r²SCAN+rVV10 against PBEsol": {"on_each_member's_sign": {"agree": 5, "disagree": 0}, "on_each_pair's_order": {"agree": 10, "disagree": 0}, "mean_difference": 0.873, "mean_absolute_difference_as_percent_of_the_mean_size": 16.6, "mean_absolute_difference_in_changes_between_members_as_percent_of_their_mean_size": 32.3}, "RPBE against PBEsol": {"on_each_member's_sign": {"agree": 5, "disagree": 0}, "on_each_pair's_order": {"agree": 10, "disagree": 0}, "mean_difference": 1.22, "mean_absolute_difference_as_percent_of_the_mean_size": 23.3, "mean_absolute_difference_in_changes_between_members_as_percent_of_their_mean_size": 15.6}}}]}